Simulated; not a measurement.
{"formula": "Au7Al2Sn2", "space_group": "P-1", "property": "plasma frequency and Fermi velocity", "method": {"name": "r²SCAN", "program": "The DFT code and BoltzTraP2 26.3.1", "known_error": "In our tests on 28 metals, its plasma frequencies missed the measured ones by 13% in the median and were mostly too high, most of all in the magnets Fe and FeSn, at 1.7 and 2.6 times the measured."}, "notes": ["BoltzTraP2 interpolated the bands from 11340 irreducible k-points. The sums over the Fermi surface are at 300 K, without spin–orbit coupling. The plasma frequency is Drude's, unscreened. All electrons are taken to have one mean free path λ, which isn't calculated. Correlations that make electrons heavier are left out."], "structure": {"cell": {"a": 5.468, "b": 6.193, "c": 7.172, "alpha": 112.1, "beta": 93.76, "gamma": 104.26}, "sites": [["Au", "1a", 0, 0, 0], ["Au", "2i", 0.091, 0.284, 0.4236], ["Au", "2i", 0.2439, 0.4765, 0.0283], ["Au", "2i", 0.3816, 0.0936, 0.6792], ["Al", "2i", 0.1177, 0.8317, 0.293], ["Sn", "2i", 0.4367, 0.6784, 0.7381]], "relaxed_in": "r²SCAN", "starting_structure": "a calculated one from the Alexandria database"}, "values": {"plasma_frequency_eV": 5.51, "rms_fermi_velocity_1e5_m_per_s": 8.37, "resistivity_times_mean_free_path_1e-16_ohm_m2": 14.4, "lowest_plasma_frequency_eV": 4.83, "highest_plasma_frequency_eV": 6.22, "resistivity_times_mean_free_path_along_best_axis_1e-16_ohm_m2": 11.8, "resistivity_times_mean_free_path_along_worst_axis_1e-16_ohm_m2": 17.5}, "ground_state": {"method": "r²SCAN", "program": "dft", "energy_above_hull_meV_per_atom": 62, "magnetic_order": "none"}, "notes_on_the_results": {"notes": ["The plasma frequency is 6.22 eV at 8° from [1−11], 5.38 at 25° from [111] and 4.83 at 18° from [10−1], with a root mean square of 5.51. On their own k-mesh, these sums have 0.32 states per eV and atom at the Fermi level.", "The resistivity times λ is 11.8 × 10⁻¹⁶ Ω m² at 5° from [1−11], 15.2 at 28° from [110] and 17.5 at 16° from [1−1−1], with a harmonic mean of 14.4."]}, "run_times": {"this_property": ["r²SCAN single point with band energies, 23 runs (11 atoms, 210 k-points): from 17 s (bands at 170 k-points) to 61 s (bands at 961 k-points) on 16 vCPUs, summing to 12 min.", "BoltzTraP2, band interpolation and Boltzmann transport, 3 runs (11 atoms, 5 bands): from 9 s (170 irreducible k-points) to 19 s (1,348 irreducible k-points) on 4 vCPUs, summing to 42 s.", "BoltzTraP2, band interpolation and Boltzmann transport, 2 runs (11 atoms, 5 bands): 44 s (3,844 irreducible k-points) and 5.9 min (11,340 irreducible k-points) on 32 vCPUs.", "Together these used 6.7 vCPU-hours."]}}